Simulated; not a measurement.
{"formula": "Li6CoBr6Cl2", "space_group": "R-3m", "property": "magnetic ground state among collinear orders", "method": {"name": "r²SCAN+U (U = 2.3 eV on Co)", "program": "dft", "known_error": "On oxides and halides with a U in our tests, it told rightly whether a magnet has a net moment or is an antiferromagnet in 158 of 184, missed measured ordered moments by 0.3 μB on average, and gave an order to 10 of 11 that really have none. Its competing phases and elements may have used any of our builds. Put on one zero, their energies agreed within 0.13 meV per atom in nine of ten, but about one magnetic run in fifty ended in another state."}, "notes": ["The moments are spins alone, and a site's is that within a sphere whose radius is about 0.4 of its atom's shortest bond.", "In our tests on five chlorides and bromides, the gap in r²SCAN with a U was up to 1.5 eV too narrow.", "With a U, an order of the d orbitals can distort a crystal far more than it really does."], "caution": "Some of these results are doubtful; see the notes after them.", "structure": {"cell": {"a": 7.609, "c": 18.573}, "sites": [["Li", "9d", 0.5, 0, 0.5], ["Li", "9e", 0.5, 0, 0], ["Co", "3a", 0, 0, 0], ["Br", "18h", 0.1621, 0.8379, 0.0806], ["Cl", "6c", 0, 0, 0.2496]], "relaxed_in": "r²SCAN+U (U = 2.3 eV on Co)", "starting_structure": "a calculated one, made by putting other elements into a structure from the Materials Project or the Crystallography Open Database and relaxing it with the learned potential PET-OMat"}, "values": {"magnetic_order": "antiferromagnetic", "kind_of_order_is_decided_in_this_method": true, "net_moment_μB_per_formula_unit": 0.0, "site_moments_μB": {"Co": [2.67, -2.67], "Br": [0.03, -0.03]}, "list_of_orders": [{"order": "the ground state's order (spins opposed in 2/3 of the Co–Co pairs at 7.59 Å)", "energy_meV_per_magnetic_atom": -2.5}, {"order": "spins opposed in all of the Co–Co pairs at 7.59 Å", "energy_meV_per_magnetic_atom": -2.0}, {"order": "spins opposed in 1/3 of the Co–Co pairs at 7.59 Å", "energy_meV_per_magnetic_atom": -1.9}, {"order": "parallel spins", "energy_meV_per_magnetic_atom": 0}]}, "ground_state": {"method": "r²SCAN+U", "program": "dft", "energy_above_hull_meV_per_atom": 15}, "notes_on_the_results": {"notes": ["By their coarse meshes of k-points, the list's energies can be several meV off.", "The crystal's structure is within 0.1 Å of space group Fm-3m.", "The crystal's relaxation began in space group Fm-3m with 15 atoms in the primitive cell, and didn't keep that symmetry.", "Spins are opposed in 2/3 of the Co–Co pairs at 7.59 Å and in 2/3 at 7.61 Å. The spins form alternating (1 −1 2) layers, 5.4 Å apart. In the usual cubic axes of the undistorted crystal, they are (100) layers. With its spins parallel, the net moment is 3.00 μB per formula unit, which counts the spin outside the spheres too.", "This is the lowest state found from five collinear starts. The list's distances and energies, per Co, are from rougher runs with fewer k-points, on the structure relaxed from parallel spins. With the full k-points, and relaxed only where that promised a gain, this state lies 2.5 meV per Co below parallel spins. Relaxing this order promised next to no gain, so its structure is the one to which the parallel start relaxed. The list leaves out the state without moments, which lies at +2309.", "The electrons with a U may settle in several states, and this is the lowest that a search found in this cell. The orbitals with a U have less symmetry than the starting structure, and the atoms were free to follow. A run that starts from free atoms' orbitals, with high parallel spins, ends instead in a metal. That lies 81 meV per atom above the lowest state that a search of the orbitals finds, with both on a starting guess that a learned potential had relaxed and DFT hadn't."]}}